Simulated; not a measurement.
{"material": "amorphous SiO₂/largely crystalline HfO₂ with an oxide layer of 75% Ba and 25% Lu", "family": "dipole layers between amorphous silica and largely crystalline hafnia", "design": {"dopant": "Ba", "codopant": "Lu", "share": 25}, "added_cations_1e14_per_cm2": {"Ba": 5.44, "Lu": 1.81}, "method": "Learned potentials made this structure. NEP89 quenched the two films, and PET-MAD relaxed them, and then, with every mass set to 25 u, melted the middle of the stack at 5000 K, held it at 3200 K for 4.5 ps, cooled it to 1400 K in 9 ps and then to 100 K, and relaxed it. r²SCAN at 500 eV (PAW, Γ point, dipole correction) then relaxed it for up to 12 steps, towards 0.12 eV/Å. Atoms tagged 0 stayed where the potentials put them, and those tagged 2 moved as one body. The undoped stacks' and crystalline oxides' values were calculated beforehand in the DFT code, with the same PAW files. A threshold shift is the vacuum step of a blank, which is the same stack with a layer of HfO₂, less this stack's.", "check_against_measurements": "This method missed its check: for six elements, differences between mean shifts were 0.32 V off, where 0.25 was allowed and predicting no change gives 0.44. That supports a large change's direction, and not its size. The other quantities are unchecked. No measured shift was compared for Ba. No measured shift was compared for Lu.", "limits": "There is no silicon channel, gate metal or fixed charge, and the layer was put at the interface by hand. The potentials have no explicit long-range electrostatics. PET-MAD's energies favour large dipoles more than r²SCAN's do, so it probably exaggerates differences between layers. The slab's free faces can set its gap. The melt's height is fixed by an assumed volume for each oxide, which the added thickness mostly repeats.", "note": "This is one small glass. Its step scatters from glass to glass by 0.6 to 1.2 V, depending on the layer, so only the mean of many is a prediction. A state's shares are as the DFT code divides it among the atoms, and another division would give other shares.", "zero_of_the_shifts": "The blank only adds HfO₂ to HfO₂, which should shift nothing, yet its vacuum step lies 0.26 ± 0.05 V from that of the stack with no layer, for an unknown cause. So the zero of these shifts is unsure by about that much, and those from the blank were mostly more negative than the measured ones.", "threshold_shift_of_all_cells_V": {"mean": -1.091, "standard_error": 0.083, "cells": 128, "mean_from_the_stack_with_no_layer": -0.827}, "r2SCAN": {"vacuum_step_hafnia_less_silica_eV": -1.17, "slab_gap_eV": 4.349, "highest_filled_state_shares": {"O": 0.95, "Si": 0.0, "Hf": 0.05, "Ba": 0.0, "Lu": 0.0}, "lowest_empty_state_shares": {"O": 0.64, "Si": 0.04, "Hf": 0.21, "Ba": 0.08, "Lu": 0.03}, "threshold_shift_V": -1.215, "largest_force_left_eV_per_angstrom": 0.081, "dopants": {"Ba": {"effective_coordination_number": 5.42, "oxygen_bond_angstrom": 2.729, "share_of_its_oxygens_on_Si": 0.58, "share_of_its_oxygens_on_Hf": 0.54}, "Lu": {"effective_coordination_number": 4.66, "oxygen_bond_angstrom": 2.156, "share_of_its_oxygens_on_Si": 0.6, "share_of_its_oxygens_on_Hf": 0.5}}, "Si_O_Si_bridges": 41, "oxygens_on_one_Si": 14, "O_O_bonds": 0}, "structure_from_the_learned_potentials": {"cell_angstrom": [10.5, 10.5, 30.0], "elements": "O Si Si Si O O O Si O O O Si Si O Si O Si Si Si O Si O O Si O O O Si Si O O O O O Si O O Si O O Si O O O O Si O O Si O O O O Si O Si O O O Si Si O O Si O O O O O O O O Hf O O Hf O O O O Hf O O Hf Hf O Hf O O O Hf O Hf O O O O O Hf O Hf O O O Hf O O Hf O O Hf Hf O O Hf O O O O Hf Hf O O O O Hf O Hf O O Hf O O O Hf O O O Hf O Hf O O Hf Ba Lu Ba Ba Ba O O Lu O O O O O O Ba Ba O", "tags": "11100011111001000110111001011001110001011000001100101011000001110010000121212211121221122211111221212111221211112122221122111122221211222222112111111111111111111", "positions_angstrom": [[7.696, 8.338, 14.203], [4.424, 4.591, 11.361], [6.358, 7.427, 9.329], [1.159, 3.825, 6.137], [6.919, 7.622, 6.153], [6.469, 1.469, 6.374], [10.234, 4.121, 10.056], [9.3, 3.464, 11.231], [4.009, 9.941, 14.687], [5.246, 2.456, 14.18], [5.252, 7.613, 14.769], [8.874, 3.632, 6.462], [10.361, 4.846, 8.638], [2.881, 7.934, 15.994], [3.841, 4.795, 5.941], [1.033, 4.197, 7.724], [7.846, 0.888, 7.051], [8.308, 0.946, 10.153], [4.032, 9.324, 10.279], [4.77, 3.497, 5.542], [7.098, 5.462, 11.669], [9.894, 1.064, 9.949], [3.052, 7.93, 13.284], [8.081, 8.376, 7.036], [1.217, 0.791, 8.374], [4.159, 6.138, 11.634], [1.856, 8.238, 7.554], [6.707, 7.025, 14.405], [0.542, 0.004, 9.599], [8.982, 2.022, 6.756], [10.392, 9.069, 9.006], [3.531, 3.724, 12.396], [5.442, 8.462, 10.129], [7.104, 6.408, 10.36], [2.26, 1.358, 7.271], [3.602, 4.779, 7.54], [3.718, 9.927, 8.764], [3.925, 3.356, 13.975], [2.317, 4.683, 5.348], [8.082, 2.486, 10.754], [8.824, 9.254, 15.047], [7.567, 8.204, 8.596], [1.594, 2.268, 6.122], [10.159, 4.002, 5.511], [4.715, 6.122, 5.619], [6.066, 3.047, 6.425], [2.438, 2.888, 14.35], [7.894, 10.323, 11.2], [0.318, 7.854, 8.03], [0.245, 6.421, 8.804], [1.143, 10.084, 11.003], [8.157, 9.908, 6.495], [4.067, 5.631, 20.094], [4.162, 3.597, 8.482], [9.126, 8.379, 16.378], [2.859, 7.115, 11.876], [7.372, 3.883, 5.9], [3.384, 2.216, 8.083], [7.768, 0.681, 8.637], [3.17, 9.232, 7.388], [5.41, 7.195, 6.629], [3.913, 4.028, 9.974], [8.548, 4.799, 11.867], [3.763, 8.345, 14.716], [5.585, 6.609, 8.144], [2.811, 0.039, 6.494], [4.156, 10.396, 11.44], [9.612, 7.793, 6.909], [8.996, 4.578, 7.785], [4.389, 8.449, 6.697], [5.712, 3.369, 7.997], [6.771, 6.386, 12.931], [4.16, 0.066, 24.223], [4.625, 3.149, 19.703], [5.632, 0.068, 22.838], [6.565, 0.099, 20.296], [2.867, 8.824, 24.595], [8.152, 7.066, 22.644], [0.758, 2.722, 16.681], [6.977, 8.738, 20.956], [2.792, 10.438, 20.438], [8.155, 3.567, 22.645], [9.881, 5.226, 17.446], [4.16, 3.567, 24.226], [6.744, 5.32, 23.129], [9.563, 1.111, 18.062], [0.234, 5.351, 19.424], [5.627, 7.068, 22.836], [0.061, 1.817, 24.646], [0.06, 8.818, 24.648], [6.081, 3.758, 15.771], [9.429, 7.251, 19.126], [8.283, 3.554, 20.548], [7.186, 1.848, 21.003], [9.293, 5.387, 20.806], [2.906, 0.068, 22.637], [5.308, 8.816, 24.651], [1.524, 6.226, 11.979], [9.412, 3.567, 24.226], [6.826, 6.599, 18.814], [1.493, 5.322, 23.124], [1.926, 1.877, 20.818], [10.074, 3.271, 19.731], [1.638, 6.715, 18.797], [1.497, 1.819, 23.123], [0.376, 7.07, 22.833], [5.204, 4.735, 17.241], [6.747, 1.817, 23.131], [4.682, 0.419, 20.186], [1.635, 8.845, 21.03], [5.708, 4.748, 19.165], [7.948, 6.949, 20.47], [5.632, 3.568, 22.839], [6.833, 5.183, 20.983], [1.496, 8.82, 23.121], [0.381, 0.069, 22.832], [0.058, 5.319, 24.648], [5.305, 5.318, 24.652], [5.935, 2.047, 16.743], [0.75, 2.077, 18.577], [9.41, 7.068, 24.225], [8.158, 0.061, 22.645], [1.608, 5.353, 21.016], [7.4, 3.638, 18.784], [4.44, 4.687, 14.744], [7.816, 1.313, 17.091], [2.904, 3.57, 22.642], [9.414, 0.065, 24.225], [8.118, 5.32, 24.599], [8.121, 1.82, 24.6], [9.951, 3.929, 15.967], [2.864, 5.323, 24.595], [8.112, 3.124, 15.833], [1.846, 3.901, 18.816], [6.745, 8.818, 23.129], [2.9, 7.077, 22.639], [0.379, 3.57, 22.833], [2.868, 1.82, 24.594], [4.157, 7.069, 24.224], [5.308, 1.817, 24.651], [2.809, 7.19, 20.354], [3.556, 8.732, 19.39], [8.118, 8.817, 24.602], [2.974, 3.724, 20.496], [0.821, 8.826, 17.658], [8.29, 6.699, 17.314], [4.39, 10.493, 17.295], [6.093, 0.22, 13.042], [9.653, 8.349, 11.702], [10.066, 9.513, 14.075], [0.376, 5.0, 14.672], [1.28, 4.326, 12.965], [6.903, 0.038, 18.373], [2.932, 8.134, 10.624], [5.988, 4.294, 11.56], [7.213, 5.925, 15.497], [2.005, 0.472, 18.593], [10.347, 2.954, 12.338], [2.726, 5.368, 16.629], [1.904, 0.363, 13.219], [8.015, 0.112, 15.512]]}, "structure_after_r2SCAN": {"cell_angstrom": [10.5, 10.5, 30.0], "elements": "O Si Si Si O O O Si O O O Si Si O Si O Si Si Si O Si O O Si O O O Si Si O O O O O Si O O Si O O Si O O O O Si O O Si O O O O Si O Si O O O Si Si O O Si O O O O O O O O Hf O O Hf O O O O Hf O O Hf Hf O Hf O O O Hf O Hf O O O O O Hf O Hf O O O Hf O O Hf O O Hf Hf O O Hf O O O O Hf Hf O O O O Hf O Hf O O Hf O O O Hf O O O Hf O Hf O O Hf Ba Lu Ba Ba Ba O O Lu O O O O O O Ba Ba O", "tags": "11100011111001000110111001011001110001011000001100101011000001110010000121212211121221122211111221212111221211112122221122111122221211222222112111111111111111111", "positions_angstrom": [[7.607, 8.406, 14.261], [4.438, 4.617, 11.373], [6.357, 7.432, 9.326], [1.159, 3.825, 6.137], [6.919, 7.622, 6.153], [6.469, 1.469, 6.374], [10.245, 4.118, 10.055], [9.3, 3.473, 11.229], [4.083, 9.936, 14.712], [5.308, 2.489, 14.16], [5.195, 7.52, 14.774], [8.874, 3.632, 6.462], [10.361, 4.846, 8.638], [2.853, 7.99, 16.007], [3.841, 4.795, 5.941], [1.033, 4.197, 7.724], [7.846, 0.888, 7.051], [8.31, 0.957, 10.149], [4.026, 9.317, 10.28], [4.77, 3.497, 5.542], [7.111, 5.484, 11.678], [9.894, 1.067, 9.944], [3.044, 7.972, 13.29], [8.081, 8.376, 7.036], [1.217, 0.791, 8.374], [4.188, 6.167, 11.657], [1.856, 8.238, 7.554], [6.691, 7.041, 14.426], [0.536, 0.0, 9.595], [8.982, 2.022, 6.756], [10.392, 9.069, 9.006], [3.557, 3.763, 12.424], [5.44, 8.466, 10.125], [7.104, 6.427, 10.368], [2.26, 1.358, 7.271], [3.602, 4.779, 7.54], [3.718, 9.927, 8.764], [3.93, 3.308, 13.991], [2.317, 4.683, 5.348], [8.085, 2.498, 10.742], [8.777, 9.282, 15.091], [7.567, 8.204, 8.596], [1.594, 2.268, 6.122], [10.159, 4.002, 5.511], [4.715, 6.122, 5.619], [6.066, 3.047, 6.425], [2.451, 2.747, 14.28], [7.894, 10.334, 11.197], [0.318, 7.854, 8.03], [0.245, 6.421, 8.804], [1.134, 10.071, 10.996], [8.157, 9.908, 6.495], [4.041, 5.72, 20.144], [4.162, 3.597, 8.482], [9.09, 8.387, 16.407], [2.868, 7.12, 11.897], [7.372, 3.883, 5.9], [3.384, 2.216, 8.083], [7.768, 0.681, 8.637], [3.17, 9.232, 7.388], [5.41, 7.195, 6.629], [3.936, 4.042, 9.98], [8.561, 4.819, 11.851], [3.765, 8.354, 14.732], [5.585, 6.609, 8.144], [2.811, 0.039, 6.494], [4.148, 10.391, 11.44], [9.612, 7.793, 6.909], [8.996, 4.578, 7.785], [4.389, 8.449, 6.697], [5.712, 3.369, 7.997], [6.827, 6.418, 12.945], [4.15, 0.159, 24.294], [4.613, 3.238, 19.784], [5.622, 0.16, 22.909], [6.547, 0.19, 20.394], [2.857, 8.916, 24.666], [8.142, 7.158, 22.715], [0.829, 2.819, 16.763], [6.966, 8.823, 21.028], [2.774, 10.522, 20.495], [8.145, 3.659, 22.716], [9.896, 5.275, 17.488], [4.15, 3.659, 24.297], [6.734, 5.412, 23.201], [9.576, 1.22, 18.07], [0.216, 5.421, 19.488], [5.617, 7.16, 22.907], [0.051, 1.909, 24.717], [0.05, 8.91, 24.72], [6.063, 3.788, 15.826], [9.397, 7.325, 19.167], [8.265, 3.646, 20.62], [7.158, 1.946, 21.075], [9.269, 5.475, 20.859], [2.896, 0.16, 22.709], [5.298, 8.908, 24.722], [1.558, 6.201, 12.02], [9.402, 3.659, 24.298], [6.792, 6.695, 18.876], [1.483, 5.414, 23.195], [1.912, 1.962, 20.874], [10.049, 3.34, 19.801], [1.607, 6.8, 18.865], [1.487, 1.911, 23.194], [0.366, 7.162, 22.904], [5.233, 4.811, 17.294], [6.737, 1.909, 23.202], [4.665, 0.476, 20.233], [1.618, 8.934, 21.097], [5.694, 4.834, 19.228], [7.926, 7.042, 20.526], [5.622, 3.66, 22.91], [6.809, 5.272, 21.049], [1.486, 8.912, 23.193], [0.371, 0.161, 22.904], [0.048, 5.411, 24.72], [5.295, 5.411, 24.723], [5.905, 2.092, 16.792], [0.757, 2.159, 18.658], [9.4, 7.16, 24.297], [8.148, 0.153, 22.717], [1.582, 5.447, 21.086], [7.387, 3.734, 18.853], [4.339, 4.623, 14.845], [7.802, 1.37, 17.145], [2.894, 3.662, 22.713], [9.405, 0.157, 24.296], [8.108, 5.412, 24.671], [8.111, 1.912, 24.672], [9.979, 3.957, 16.034], [2.854, 5.416, 24.666], [8.116, 3.176, 15.926], [1.83, 3.99, 18.9], [6.735, 8.91, 23.2], [2.89, 7.169, 22.711], [0.369, 3.662, 22.905], [2.858, 1.912, 24.666], [4.147, 7.162, 24.295], [5.298, 1.909, 24.723], [2.778, 7.272, 20.424], [3.526, 8.798, 19.442], [8.108, 8.909, 24.673], [2.967, 3.821, 20.572], [0.762, 8.898, 17.737], [8.264, 6.712, 17.37], [4.413, 10.45, 17.363], [6.103, 0.237, 13.038], [9.612, 8.366, 11.723], [10.003, 9.524, 14.097], [0.43, 4.97, 14.713], [1.3, 4.278, 12.988], [6.918, 0.138, 18.48], [2.927, 8.128, 10.632], [6.002, 4.319, 11.577], [7.219, 5.957, 15.522], [1.993, 0.537, 18.649], [10.322, 2.954, 12.352], [2.737, 5.456, 16.723], [1.935, 0.305, 13.206], [7.996, 0.146, 15.586]]}, "run_times": ["melt and quench of 2 cells with the learned potential PET-MAD, 64 runs (161 atoms): 1,954 to 5,116 s each on 4 vCPUs (AMD EPYC, Intel Xeon).", "r²SCAN relaxation, 128 runs (161 atoms): 110 to 1,022 s each on 16 vCPUs (AMD EPYC, Intel Xeon).", "HSE06 single point, 4 runs (161 atoms): 421 to 685 s each on 16 vCPUs (AMD EPYC, Intel Xeon)."]}